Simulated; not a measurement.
{"formula": "VHTeSe", "space_group": "R3m", "property": "relaxed structure and formation energy", "method": {"name": "r²SCAN+rVV10", "program": "dft", "known_error": "On layered crystals in our tests, it missed measured formation enthalpies by 0.08 eV per atom and volumes by 1.9% on average. Its competing phases and elements may have used any of our builds. Put on one zero, their energies agreed within 0.13 meV per atom in nine of ten, but about one magnetic run in fifty ended in another state."}, "notes": ["A learned potential took the relaxation's first steps, and DFT finished it. No distortion of lower symmetry was looked for, except any that an order of spins or orbitals brings, so the crystal may be unstable against one.", "The values with spin–orbit coupling rest on a further run, with no atom moved. All the others leave it out.", "The hull is built from a list of measured and predicted phases of these elements, in the same method. Most of those were relaxed by a learned potential and then loosely by DFT, which in a few left the potential's cell as it was.", "In our tests the cohesive energies of 22 transition metals missed by 0.4 eV per atom on average, and a compound carries its elements' errors in proportion.", "The formation energy leaves out zero-point energy, which matters with so much hydrogen.", "Our list of phases has no other structure of this formula, so none was compared.", "Without spin–orbit coupling, a narrow gap in r²SCAN+rVV10 of a compound of Sb, Te, Hg or Tl can be too wide as well as too narrow."], "structure": {"cell": {"a": 3.349, "c": 20.853}, "sites": [["V", "3a", 0, 0, 0], ["H", "3a", 0, 0, 0.3373], ["Te", "3a", 0, 0, 0.7584], ["Se", "3a", 0, 0, 0.589]], "relaxed_in": "r²SCAN+rVV10", "before_relaxation": {"source": "a calculated one from the Alexandria database", "space_group": "R3m", "cell": {"a": 3.361, "c": 21.998}, "sites": [["V", "3a", 0, 0, 0], ["H", "3a", 0, 0, 0.337], ["Te", "3a", 0, 0, 0.7544], ["Se", "3a", 0, 0, 0.5922]]}}, "values": {"formation_energy_eV_per_atom": -0.452, "energy_above_hull_meV_per_atom": 113, "cohesive_energy_eV_per_atom": 3.57, "band_gap_eV": 0.82, "gap_is_direct": false, "least_direct_gap_eV": 1.31, "density_g_per_cm3": 6.36, "volume_Å3_per_atom": 16.87, "magnetic_order": "none", "formation_energy_with_spin_orbit_eV_per_atom": -0.45, "band_gap_with_spin_orbit_eV": 0.77, "least_direct_gap_with_spin_orbit_eV": 1.21, "dimensions_of_bonding": 2, "is_polar": true, "nearest_neighbours_Å": {"V–H": 1.94, "V–Se": 2.52, "H–Te": 2.66}, "neighbours": {"V": "3 H at 1.94 Å, 3 Se at 2.52 Å and 3 Te at 2.72 Å", "H": "3 V at 1.94 Å", "Te": "3 H at 2.66 Å and 3 V at 2.72 Å", "Se": "3 V at 2.52 Å"}, "shortest_distances_of_other_pairs_Å": {"V–V": 3.35}, "lowest_mixture_of_other_formulas": [{"formula": "V3Se4", "space_group": "C2/m", "share_of_atoms": 0.438, "formation_energy_eV_per_atom": -1.055, "structure_is_from": "the Materials Project"}, {"formula": "H2", "space_group": "I4/mmm", "share_of_atoms": 0.25, "formation_energy_eV_per_atom": -0.004, "structure_is_from": "the Materials Project"}, {"formula": "VTe2", "space_group": "Pa-3", "share_of_atoms": 0.188, "formation_energy_eV_per_atom": -0.547, "structure_is_by_analogy": true}, {"formula": "Te", "share_of_atoms": 0.125}], "energy_above_that_mixture_meV_per_atom": 113}, "notes_on_the_results": {"notes": ["Through its 3 H, 3 Te and 3 Se, V shares faces with 6 V.", "The strongest bonds, judged by their lengths, form layers, and the shortest contact between those is Te–Se at 3.93 Å.", "The formation energy is relative to bcc V, H₂ molecules, trigonal Te and trigonal Se.", "No lower state came from starting with parallel or opposed spins.", "The band gap is indirect, from a point near k = (0.06, 0, 1.5) to a point near k = (0.2, 0.2, 0). The least direct gap lies at a point near k = (0.18, 0.18, 0). Here k is in the reciprocal axes of the conventional cell."]}, "run_times": {"relaxation_and_ground_state": ["The learned potential PET-OMat, first guess at the structure, which DFT may not use (4 atoms): 7 s on 4 vCPUs (AMD EPYC).", "r²SCAN+rVV10 single point, 6 runs: from 3 s (4 atoms, 256 k-points, light settings) to 10 s (8 atoms, 128 k-points, spin-polarised, light settings) on 4 vCPUs, summing to 37 s.", "r²SCAN+rVV10 relaxation, 3 runs (4 atoms): from 7 s (338 k-points, 4 steps) to 15 s (196 k-points, 8 steps) on 4 vCPUs (AMD EPYC), summing to 31 s.", "r²SCAN+rVV10 single point with band energies, 3 runs (4 atoms, 432 k-points): from 8 s (bands at 23 k-points) to 10 s (bands at 34 k-points) on 4 vCPUs, summing to 28 s.", "r²SCAN+rVV10+SOC single point with band energies (4 atoms, 256 k-points, bands at 12 k-points): 14 s on 4 vCPUs (Intel Xeon).", "Together these used 7.8 vCPU-minutes."]}}